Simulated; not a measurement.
{"formula": "InGa3N4", "space_group": "P3m1", "property": "point defect", "of": {"defect": "Ho on In's site"}, "method": {"name": "r²SCAN supercell at one k-point, searched from several starting structures in PBEsol, corrected for its size, and set against HSE06's band edges, with the 4f electrons of Ho held in the core, as many as Ho³⁺ has", "program": "VASP 6.6.1, with our DFT code for the band edges and the permittivity, and pydefect 0.10.1 for the correction", "known_error": "This sort of defect wasn't checked systematically, but donors' levels deeper than 0.1 eV were 0.4 eV from measured ones on average, and anion vacancies' 0.6 eV; any level at which the 4f shell of Ho gains or loses an electron is missing, and so is any charge that needs one; formation energies were 0.5 eV off for Schottky and Frenkel pairs, nearly all in halides, and a like calculation of neutral oxygen vacancies was 0.8 eV off."}, "notes": ["Charges from +2 to −2 were calculated, in a supercell of 72 atoms whose images lie 9.8 Å apart. There, at one mean-value k-point, away from Γ, VASP relaxed 17 defect structures with PBEsol, and then, with r²SCAN, the best at each charge that the defect held. A relaxation stops, often at its first step in the second functional, once it is predicted to gain under 4 meV more in the first or 8 meV in the second, and that gain is counted. One that runs out of steps may have up to 50 meV left. The size correction (after Kumagai and Oba) uses a static permittivity of 10.8 to 11.2 by axis.", "The 4f electrons of Ho are held in the core, so any band edge, level or trapping that they would bring is left out.", "An electron that might trap itself beside it wasn't sought. Only the nearest neighbours are listed, so longer bonds may be left out."], "caution": "Some of these results are doubtful; see the notes after them.", "structure": {"cell": {"a": 3.267, "c": 10.718}, "sites": [["In", "1a", 0, 0, 0], ["Ga", "1a", 0, 0, 0.4997], ["Ga", "1b", "1/3", "2/3", 0.2605], ["Ga", "1b", "1/3", "2/3", 0.7387], ["N", "1a", 0, 0, 0.2031], ["N", "1a", 0, 0, 0.6814], ["N", "1b", "1/3", "2/3", 0.4422], ["N", "1b", "1/3", "2/3", 0.9181]], "relaxed_in": "r²SCAN", "starting_structure": "a calculated one from the Alexandria database"}, "values": {"host_band_gap_eV": 1.86, "stable_charges": [0], "transition_levels": [], "formation_energy_with_fermi_level_at_valence_band_top_eV": {"0": 0.93}, "formation_energy_with_fermi_level_in_mid_gap_eV": 0.93, "growth_for_these_energies": {"chemical_potentials_from_elements_at_0_K_eV": {"Ho": -3.88, "In": 0.0}, "in_equilibrium_with": ["the phases into which the crystal would decompose, in its place", "elemental In", "solid InN from the Materials Project", "solid HoN from the Materials Project"]}}, "ground_state": {"method": "r²SCAN", "program": "our DFT code", "energy_above_hull_meV_per_atom": 64, "magnetic_order": "none"}, "notes_on_the_results": {"notes": ["Aligned by the mean electrostatic potential, HSE06's valence-band top lies 0.54 eV below r²SCAN's, and its conduction-band bottom 0.26 eV above r²SCAN's, whose gap is 1.05 eV with the supercell's settings. Unless it is said below, a deep level stays put while those edges move, so its depth changes by that edge's shift.", "The defect is neutral at every Fermi level, with no level in the gap.", "At a charge of 0, it has 4 N at 2.14 to 2.27 Å, where In had 4 N at 2.08 to 2.18 Å.", "By these energies the crystal can't form from N₂ at 1000 K and 1 bar (−1.03 eV for N), so, of the growths that its competing phases allow, the one that needs the least of that gas is taken, whether or not it is the best. These energies put the crystal 64 meV per atom above its competing phases of other formulas, so it is taken as level with them, which narrows the chemical potentials' range or fixes them.", "With the Fermi level at the valence-band top, the formation energy is 3.42 eV at a charge of +2 and 4.20 eV at +1. By these runs those charges are never stable, and in a larger cell the defect may not keep them.", "No growth is in equilibrium with so unstable a crystal. Its own atoms' chemical potentials are on average 0.06 eV higher than those that are used, and one element's may be many times that, which would shift the formation energies, but not the levels.", "The remaining notes are on the crystal's structure and ground state.", "At its size, the gap in r²SCAN is typically 20 to 40% too narrow, by our tests, and can be under half the real one."]}, "run_times": {"this_property": ["Our DFT code, r²SCAN single point (8 atoms, 144 k-points): 4 s on 4 vCPUs (AMD EPYC).", "Our DFT code, HSE06 single point (8 atoms, 192 k-points): 21 s on 16 vCPUs (AMD EPYC).", "Our DFT code, r²SCAN single point with band energies (8 atoms, 225 k-points, bands at 4 k-points): 5 s on 4 vCPUs (AMD EPYC).", "Our DFT code, r²SCAN DFPT Γ-point phonons, permittivity and Born charges with their ground state (8 atoms, 225 k-points, 972-point k-mesh for the density and further k-points of its own for the field's response): 68 s on 16 vCPUs (AMD EPYC).", "pydefect, finite-size charge corrections, 18 runs: 2 to 3 s each on 4 vCPUs (AMD EPYC), summing to 40 s.", "Its runs, timed or not, include those on the perfect crystal, and any on an element, but not those behind its hull of competing phases."]}}